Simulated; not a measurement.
{"formula": "Y3CuSnSe7", "space_group": "P6_3", "property": "electric field gradients and quadrupole couplings", "method": {"name": "r²SCAN", "program": "dft", "known_error": "In our tests on 74 crystals, 83 quadrupole couplings of various elements lay typically 10% from the measured ones, and within 25% four times in five, though small ones can be far off."}, "notes": ["The gradients are for atoms at rest. Vzz is the tensor's principal value of largest size. A coupling is the size of eQVzz/h, for the isotope's tabulated quadrupole moment Q (Stone, IAEA, INDC(NDS)-0833, 2021). A site's number counts its element's sites in the structure's order.", "Spin–orbit coupling is left out, which can move the gradients at and beside Sn. In our tests it moved some heavy elements' by next to nothing, and Bi's in Bi₂Se₃ by over half.", "The remaining notes are on the crystal's structure and ground state.", "r²SCAN puts Cu's and Ag's filled d levels too high, so such a compound's gap is typically 0.6 to 1.1 eV too narrow, and can close."], "values": {"sites": {"Y": {"Vzz_1e21_V_per_m2": -4.99, "asymmetry": 0.32}, "Cu": {"Vzz_1e21_V_per_m2": 8.17, "asymmetry": 0.0, "Vzz_axis": "along c", "isotope": "63Cu", "quadrupole_coupling_size_MHz": 43.5, "highest_NQR_line_MHz": 21.7}, "Sn": {"Vzz_1e21_V_per_m2": -2.08, "asymmetry": 0.0}, "Se1": {"Vzz_1e21_V_per_m2": 31.9, "asymmetry": 0.0}, "Se2": {"Vzz_1e21_V_per_m2": 26.2, "asymmetry": 0.11}, "Se3": {"Vzz_1e21_V_per_m2": 5.8, "asymmetry": 0.38}}}, "structure": {"cell": {"a": 10.2, "c": 6.519}, "sites": [["Y", "6c", 0.1545, 0.3584, 0], ["Cu", "2a", 0, 0, 0.3942], ["Sn", "2b", "1/3", "2/3", 0.5707], ["Se", "2b", "1/3", "2/3", 0.1831], ["Se", "6c", 0.0802, 0.5585, 0.7513], ["Se", "6c", 0.1183, 0.2631, 0.4216]], "relaxed_in": "r²SCAN", "starting_structure": "a calculated one from the Materials Project"}, "ground_state": {"method": "r²SCAN", "program": "dft", "energy_above_hull_meV_per_atom": 31, "magnetic_order": "none"}, "notes_on_the_results": {"notes": ["By Löwdin's projections, Cu's d orbitals hold 9.78 electrons, and dxy + dx²−y² − (dxz + dyz)/2 − dz² is −0.09, with z along the axis of Vzz. These counts move charge from anions to cations, so they compare only between sites with like neighbours, and to about 0.03 electron. A positive imbalance makes Vzz more positive, but uneven p orbitals, which aren't counted, often outweigh it."]}, "run_times": {"this_property": ["r²SCAN single point with electric field gradients (24 atoms, 96 k-points): 55 s on 16 vCPUs (Intel Xeon).", "r²SCAN single point (24 atoms, 96 k-points): 43 s on 16 vCPUs (Intel Xeon).", "Together these used 26 vCPU-minutes."]}}